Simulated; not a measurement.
{"formula": "La2Pt4InSb3", "space_group": "P-4m2", "property": "optical response and colour of a metal", "method": {"name": "r²SCAN", "program": "dft", "known_error": "In our tests on 21 metals, its reflectance near 633 nm missed the measured one by 4 percentage points in the median, but by 19 to 28 in copper, TiN and AuAl₂, and in an earlier test by 38 in VN."}, "notes": ["The spectrum is that of independent particles, without local fields or spin–orbit coupling. The free electrons' damping isn't calculated, but taken as 0.1 eV. The transitions between bands are smeared by 0.1 eV, and their lifetimes, which would smooth peaks and dips, are left out.", "A reflectance is a flat surface's at normal incidence, and the colour is that of its mirror reflection in daylight. They and ε are means over polarisations. The film is free-standing and has that mean ε, and the sunlight is AM1.5G. The sphere is far smaller than the wavelength, and a value for a range is a mean over photon energy.", "r²SCAN misplaces the f levels of La, so the transitions from or to them are unreliable.", "The lowest plasmon is taken as the first energy at which ε₁ rises through zero with an ε₂ under 2, or under 5 if that zero is sharp. The strongest peak of energy loss can lie far higher. Over 8 eV ε₁ often grazes zero, so the plasmon can be many eV wide, and another zero could have counted. Its energy hasn't been tested against measurement."], "values": {"unscreened_plasma_energy_of_free_electrons_eV": 4.17, "least_unscreened_plasma_energy_over_polarisations_eV": 3.58, "polarisation_of_plasmon_and_onset": "across c", "lowest_plasmon_eV": 12.74, "interband_onset_eV": null, "reflectance_percent": {"450 nm": 43, "550 nm": 49, "633 nm": 49, "650 nm": 49}, "permittivity_at_633_nm": {"ε1": 2.4, "ε2": 17}, "interband_ε2": {"0.5 eV": 51, "0.75 eV": 30, "1 eV": 20, "1.25 eV": 13, "1.5 eV": 14, "2 eV": 16, "3 eV": 11, "5 eV": 8.0}, "colour_CIELAB": {"L*": 75, "a*": -3, "b*": 6, "C*": 7}, "sunlight_absorbed_by_an_opaque_piece_percent": 47, "daylight_through_a_10_nm_film_percent": 28, "width_of_hyperbolic_range_eV": 0.0, "absorption_of_a_small_sphere_in_water_um2_per_um3": {"400 to 700 nm": 18, "700 to 1350 nm": 7.8}, "mean_interband_ε2_from_800_to_2500_nm": 23}, "structure": {"cell": {"a": 4.584, "c": 10.816}, "sites": [["La", "2g", 0, 0.5, 0.2359], ["Pt", "1a", 0, 0, 0], ["Pt", "1b", 0.5, 0.5, 0], ["Pt", "2g", 0, 0.5, 0.6311], ["In", "1c", 0.5, 0.5, 0.5], ["Sb", "1d", 0, 0, 0.5], ["Sb", "2g", 0, 0.5, 0.8708]], "relaxed_in": "r²SCAN", "starting_structure": "a calculated one from the Alexandria database"}, "ground_state": {"method": "r²SCAN", "program": "dft", "energy_above_hull_meV_per_atom": 35, "magnetic_order": "none"}, "notes_on_the_results": {"notes": ["The free electrons' plasma energy is 4.17 eV (4.4 across c and 3.6 along c). The plasmon is given for light polarised across c, where the crystal conducts best. That polarisation's ε₁ first rises through zero at 1.32 eV, but with an ε₂ of 14 that is too damped to count as a plasmon. The lowest zero that is sharp, or has little loss, is the plasmon at 12.74 eV.", "Up to 8 eV, the mean ε₂ of the transitions between bands has a local peak of 17 at 1.8 eV. For light polarised across c, the ε₂ of the transitions between bands is already over 1 at 0.3 eV, the lowest energy that is looked at, so no onset is given. A clear window, in which it stays under 1 just above the plasmon, is looked for only where the plasmon lies under 5 eV.", "Between 0.5 and 5 eV, a small sphere of it in water absorbs with its most prominent peak at 1.35 eV, where its cross-section for each volume is 11 μm² per μm³ and ε is −3.4 + 12i for the polarisation that absorbs most. By 5 eV that cross-section has risen further, to 51. The sphere's plasmon needs ε₁ near −3.5 and a small ε₂.", "From 4.92 eV to 5.73 eV, ε₁ is negative for one polarisation and positive for another, and that is the widest of several such stretches. But to count as hyperbolic it has to be larger in size than ε₂ in both, and no such range is 0.05 eV wide. Within that stretch it comes nearest at 5.49 eV, where ε is 1.6 + 9.4i across c and −1.3 + 7.5i along c."]}, "run_times": {"this_property": ["r²SCAN single point with independent-particle optics (10 atoms, 256 k-points, 128-point k-mesh for the optics, 186 bands, k·p interpolation between the k-points): 3.4 min on 4 vCPUs (AMD EPYC)."]}}